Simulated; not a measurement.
{"formula": "Fr3NpF7", "space_group": "Cm", "property": "magnetic ground state among collinear orders", "method": {"name": "r²SCAN", "program": "dft", "known_error": "On compounds of Ce, Yb and the actinides in our tests, it told rightly whether a magnet has a net moment or is an antiferromagnet in 29 of 41, and gave moments to 30 of 43 that have no magnetic order."}, "notes": ["The moments are spins alone, and a site's is that within a sphere whose radius is about 0.4 of its atom's shortest bond.", "The values with spin–orbit coupling rest on a further run, with no atom moved and the spins started along c. All the others leave it out. A small change in an actinide's spin doesn't show that the coupling matters little.", "Nearly all the compounds of Fr from which the hull is built are copies of like elements' compounds, so a missing competing phase is likelier than usual.", "A partly filled 5f shell has several states in r²SCAN, and a calculation can end in one that is up to 0.1 eV per atom above the lowest, with another gap and another ranking of the magnetic orders.", "The moments on neptunium are the spins alone, without the orbital moment, which opposes the spin and is usually as large or larger. The real moments on neptunium, and their order, may be quite different, or they may vanish.", "The fillings of the 5f orbitals in these states weren't compared, so some of the difference between them may not be a coupling of the spins.", "r²SCAN puts the filled 5f levels of neptunium too high and the empty ones too low, so the real gap may be much wider than r²SCAN's, as it was by 1.5 to 2 eV in our tests of three dioxides.", "With spin–orbit coupling a gap in r²SCAN is usually too narrow, so it needn't be nearer the real one than the gap without."], "caution": "Some of these results are doubtful; see the notes after them.", "values": {"magnetic_order": "antiferromagnetic", "kind_of_order_is_decided_in_this_method": true, "net_moment_μB_per_formula_unit": 0.0, "site_moments_μB": {"Np": [2.6, -2.6]}, "with_spin_orbit": {"sizes_of_spin_moments_μB": {"Np": 2.47}}, "without_it_on_the_same_k_points": {"sizes_of_spin_moments_μB": {"Np": 2.6}}, "list_of_orders": [{"order": "the ground state's order (spins opposed in half of the Np–Np pairs at 6.63 Å and all at 7.79 Å)", "energy_meV_per_magnetic_atom": -135}, {"order": "spins opposed in half of the Np–Np pairs at 6.63 Å and none at 7.79 Å", "energy_meV_per_magnetic_atom": -135}, {"order": "parallel spins", "energy_meV_per_magnetic_atom": 0}, {"order": "spins opposed in all of the Np–Np pairs at 6.63 Å and all at 7.79 Å", "energy_meV_per_magnetic_atom": 0.0}]}, "structure": {"cell": {"a": 9.614, "b": 9.13, "c": 7.786, "beta": 124.07}, "sites": [["Fr", "2a", 0, 0, 0], ["Fr", "4b", 0.0017, 0.2596, 0.4972], ["Np", "2a", 0.5429, 0, 0.0278], ["F", "2a", 0.3792, 0, 0.1447], ["F", "2a", 0.6317, 0, 0.8171], ["F", "2a", 0.8333, 0, 0.2298], ["F", "4b", 0.1294, 0.2972, 0.2233], ["F", "4b", 0.3762, 0.1669, 0.7977]], "relaxed_in": "r²SCAN", "starting_structure": "a guess, made by putting other elements into another crystal's structure, with its cell estimated from like compounds, by learned potentials and a fit to DFT's volumes"}, "ground_state": {"method": "r²SCAN", "program": "dft", "energy_above_hull_meV_per_atom": 0}, "notes_on_the_results": {"notes": ["By their coarse meshes of k-points, the list's energies can be several meV off.", "Spins are opposed in half of the Np–Np pairs at 6.63 Å and in all at 7.79 Å. The spins form alternating (1 1 −1) layers, 5.8 Å apart. With its spins parallel, the net moment is 3.00 μB per formula unit, which counts the spin outside the spheres too.", "This is the lowest state found from 13 collinear starts. The list's distances and energies, per Np, are from rougher runs with fewer k-points, on one structure close to the final one. With the two compared states relaxed and with the full k-points, this state lies 116 meV per Np below parallel spins. The list leaves out further states, from 0.0 up."]}}